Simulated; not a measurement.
{"formula": "C12H8Br2FeN4", "space_group": "Pnnm", "property": "orbital make-up of the electronic states", "method": {"name": "r²SCAN+rVV10, with Löwdin's projections of the states", "program": "our DFT code", "known_error": "In our tests on 61 crystals, our DFT code and VASP agreed within 0.05 eV on a centre and 1 point on a share nine times in ten, but another choice of orbitals often changes a share by 10 to 60% of itself, and typically moves a centre by 0.1 eV, or by 0.3 for an early metal's d and 0.7 for a metal's p."}, "notes": ["Our DFT code projects the states on free atoms' orbitals, made orthogonal by Löwdin's method, and our own script averages over energy, so counts and shares are approximate.", "A shell's centre is the mean energy of the middle 80% of its filled states, over all its element's atoms, and its marks are the means around their 10% and 90% points. Its count includes its share of the bonds, so a formally empty shell has one too.", "What a shell has below the lowest energy that is counted, as in the 2s bands of N, O and F, is left out, so its count can be short.", "Energies are from the valence-band top, and states are counted down to −12 eV. A shell may have gaps between its marks, so its centre is a mean and needn't be a level. Weight in a distant band can pull a mark far out, and the centre too.", "The shares of the highest filled and the lowest empty state are means over any states that are degenerate with them. Those within 0.3 eV can differ, since a flatter band nearby can outweigh that state.", "The rest of the states lies in shells that aren't named, such as most elements' outer s, or in no orbital, as between the atoms. Most metals' empty p shells aren't projected on, so their neighbours' counts and shares take in part of that weight.", "These states are calculated without spin–orbit coupling, which would split Br 4p.", "The remaining notes are on the crystal's structure and ground state.", "Without a U, the gap in r²SCAN+rVV10 of a compound with moments on an open d shell can be several times too narrow.", "r²SCAN+rVV10 can choose the wrong magnetic order, or give one to a crystal that really has none."], "caution": "The crystal's structure or ground state is in some doubt; see the notes after the results.", "structure": {"cell": {"a": 6.915, "b": 26.867, "c": 3.685}, "sites": [["Fe", "2a", 0, 0, 0], ["C", "4g", -0.0527, 0.2004, 0], ["C", "4g", 0.0142, 0.1125, 0], ["C", "4g", 0.0854, 0.1611, 0], ["C", "4g", 0.2853, 0.1689, 0], ["C", "4g", 0.3211, 0.0801, 0], ["C", "4g", 0.4027, 0.1272, 0], ["N", "4g", 0.1747, 0.7702, 0], ["N", "4g", 0.1289, 0.0726, 0], ["H", "4g", 0.1397, 0.8945, 0], ["H", "4g", 0.3438, 0.2062, 0], ["H", "4g", 0.4108, 0.047, 0], ["H", "4g", 0.4416, 0.869, 0], ["Br", "4g", 0.2561, 0.4711, 0]], "relaxed_in": "r²SCAN+rVV10", "starting_structure": "a measured one from the Crystallography Open Database"}, "values": {"filled_shells": {"Fe 3d": {"electrons_per_atom": 6.2, "centre_eV": -3.28, "lower_mark_eV": -5.1, "upper_mark_eV": -0.3}, "C 2p": {"electrons_per_atom": 2.4, "centre_eV": -6.34, "lower_mark_eV": -9.8, "upper_mark_eV": -3.2}, "N 2p": {"electrons_per_atom": 3.4, "centre_eV": -5.21, "lower_mark_eV": -8.0, "upper_mark_eV": -3.4}, "H 1s": {"electrons_per_atom": 0.6, "centre_eV": -7.31, "lower_mark_eV": -9.7, "upper_mark_eV": -5.0}, "Br 4p": {"electrons_per_atom": 5.6, "centre_eV": -3.05, "lower_mark_eV": -4.8, "upper_mark_eV": -1.8}}, "shares_within_0.3_eV_of_the_valence_band_top_percent": {"Fe 3d": 82, "C 2p": 11, "Br 4p": 4, "N 2p": 1, "the rest": 1}, "shares_within_0.3_eV_of_the_conduction_band_bottom_percent": {"Fe 3d": 56, "C 2p": 29, "N 2p": 9, "Br 4p": 2, "the rest": 3}, "shares_of_the_highest_filled_state_percent": {"Fe 3d": 80, "C 2p": 12, "Br 4p": 6, "N 2p": 2, "the rest": 1}, "shares_of_the_lowest_empty_state_percent": {"Fe 3d": 91, "Br 4p": 3, "N 2p": 1, "H 1s": 1, "the rest": 4}}, "ground_state": {"method": "r²SCAN+rVV10", "program": "our DFT code", "energy_above_hull_meV_per_atom": 290, "magnetic_order": "antiferromagnetic"}, "notes_on_the_results": {"notes": ["The remaining notes are on the crystal's structure and ground state.", "The crystal's relaxation moved far from the starting structure.", "Its volume ends 7% smaller than in the measured structure from which it began. The calculation leaves out thermal and zero-point expansion."]}, "run_times": {"this_property": ["Our DFT code, r²SCAN+rVV10 single point with density of states (108 atoms, 48 k-points, 243-point k-mesh for the density of states, spin-polarised): 11 min on 16 vCPUs (AMD EPYC)."]}}